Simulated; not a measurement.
{"formula": "Ti2ON", "space_group": "P4/mmm", "property": "surface energy and work function", "of": {"face": "(1 0 0)", "termination": "half a plane of TiO, with TiN at 1.50 Å beneath it as cut"}, "method": {"name": "r²SCAN on a slab", "program": "dft", "known_error": "In our r²SCAN tests on four faces of Fe and Ni, work functions were 0.25 to 1.0 eV too low, and Fe's mean surface energy matched measurement; other magnets' are untested."}, "notes": ["The slab was started in the crystal's magnetic order, and no other was tried at the face.", "The surface stress is rough: in our test on one face of a metal, it went from 0.8 to 1.9 N/m with the mesh and the thickness.", "The moments are sizes, for each element's outermost atoms, however deep those lie. Each is within a sphere whose radius is about 0.4 of its atom's shortest bond, so a change in that bond at the face changes the value by that alone.", "The cut leaves half of one plane on each side, and a face that ends in a whole plane can have very different values.", "The cut breaks 23.5 Ti–O (2.12 Å) and 15.7 Ti–N (2.12 Å) bonds per nm², for the two new faces together.", "The slab is bare and stoichiometric. A learned potential (PET-OMat) chose its cut and starting positions, from which r²SCAN relaxed it, with its middle held. A reconstruction may have been missed, and no other thickness was tried."], "caution": "The crystal's structure or ground state is in some doubt; see the notes after the results.", "values": {"surface_energy_J_per_m2": 2.0, "work_function_eV": 3.15, "tensile_surface_stress_averaged_over_directions_N_per_m": 2.0, "outer_atoms_move_out_from_slab_middle_A": {"Ti": -0.28, "O": -0.13}, "moment_within_spheres_of_topmost_atoms_μB": {"Ti": 0.25}, "their_moment_within_spheres_in_the_crystal_μB": {"Ti": 0.0}}, "structure": {"cell": {"a": 3, "c": 4.247}, "sites": [["Ti", "1a", 0, 0, 0], ["Ti", "1d", 0.5, 0.5, 0.5], ["O", "1b", 0, 0, 0.5], ["N", "1c", 0.5, 0.5, 0]], "relaxed_in": "r²SCAN", "starting_structure": "an ordered model of a disordered alloy, made by putting other elements into a structure from the Materials Project or the Crystallography Open Database and relaxing it with the learned potential PET-OMat", "slab": {"atoms": 32, "thickness_A": 12.0, "surface_cell": {"a": 5.2, "b": 5.2, "gamma": 109.5}}}, "ground_state": {"method": "r²SCAN", "program": "dft", "energy_above_hull_meV_per_atom": 130, "magnetic_order": "antiferromagnetic", "kind_of_order_is_decided_in_this_method": false}, "notes_on_the_results": {"notes": ["The remaining notes are on the crystal's structure and ground state.", "The magnetic order is undecided, since the lowest states are too close to rank with confidence. Only some starts reach its moments, and DFT often gives such a metal moments that the real one lacks, so this one's may not be real."]}, "run_times": {"this_property": ["The learned potential PET-OMat, first guess at the structure, which DFT may not use (8 atoms): 7 s on 4 vCPUs (Intel Xeon).", "The learned potential PET-OMat, screening and relaxations of candidate slabs, 3 runs (at most 96 atoms): from 26 s (1 face) to 2.5 min (12 faces) on 16 vCPUs (AMD EPYC), summing to 3.5 min.", "r²SCAN relaxation in a fixed cell, 3 runs (spin-polarised, cell with vacuum): from 38 s (40 atoms, 36 k-points, 5 steps) to 2.3 min (32 atoms, 49 k-points, 7 steps) on 16 vCPUs (AMD EPYC), summing to 3.8 min.", "r²SCAN single point, 6 runs (spin-polarised): from 11 s (8 atoms, 2,662 k-points) to 96 s (32 atoms, 121 k-points, cell with vacuum) on 16 vCPUs (AMD EPYC), summing to 4.2 min.", "Together these used 3.1 vCPU-hours.", "These runs were for 3 cuts of its faces together."]}}